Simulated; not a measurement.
{"formula": "Sc4BiSbTe2", "space_group": "P2/m", "property": "Bader charges", "method": {"name": "r²SCAN+rVV10, with Bader's analysis of the density", "program": "our DFT code", "known_error": "In our tests on over 100 crystals, our DFT code's and VASP's mean charges of an element differed by 0.01 e in the median, and by about 0.3 e at most, in perchlorates, where our DFT code's match a calculation with all the electrons."}, "notes": ["A Bader charge is not an oxidation state: in a salt it's usually smaller, and in an alloy it also counts how the atoms share the space.", "Our own script averages the atoms' charges, and gives any maximum of the density on a bond between two like atoms of a non-metal or metalloid to those atoms.", "Electrons between the atoms, as in an electride, count as an atom's unless the density has a maximum there.", "The values leave out spin–orbit coupling."], "structure": {"cell": {"a": 7.216, "b": 4.165, "c": 7.226, "beta": 109.43}, "sites": [["Sc", "2m", 0.2404, 0, 0.7415], ["Sc", "2n", 0.2442, 0.5, 0.2534], ["Bi", "1a", 0, 0, 0], ["Sb", "1f", 0, 0.5, 0.5], ["Te", "1e", 0.5, 0.5, 0], ["Te", "1g", 0.5, 0, 0.5]], "relaxed_in": "r²SCAN+rVV10", "starting_structure": "a calculated one from the Alexandria database"}, "values": {"mean_charges_e": {"Sc": 1.55, "Bi": -1.6, "Sb": -1.74, "Te": -1.43}, "mean_basin_volumes_Å3": {"Sc": 12.5, "Bi": 39.4, "Sb": 38.4, "Te": 38.6}}, "ground_state": {"method": "r²SCAN+rVV10", "program": "our DFT code", "energy_above_hull_meV_per_atom": 38, "magnetic_order": "none"}, "run_times": {"this_property": ["Our DFT code, r²SCAN+rVV10 single point with Bader charges (8 atoms, 420 k-points): 15 s on 16 vCPUs (AMD EPYC)."]}}